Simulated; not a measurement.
{"formula": "Hf2TeSe3", "space_group": "P-3m1", "property": "one free layer's structure and bands, and the energy to peel it off the crystal", "method": {"name": "r²SCAN+rVV10, with HSE06 for the gap that is marked so", "program": "dft", "known_error": "In our tests its exfoliation energies lay within the wide scatter of measurements for three crystals and 35% under the one measurement for a fourth, the gaps of 11 monolayers were on average a fifth narrower than tunnelling spectra give on a substrate (which itself narrows them), and the ionisation energies of three dichalcogenides were within 0.15 eV of the usual values on a substrate, so that with the narrow gaps their affinities came out 0.4 to 0.6 eV too large, while wide-gap BN's ionisation energy was 1.5 eV too small. Those tests were all without HSE06."}, "notes": ["The layer's other figures leave out spin–orbit coupling.", "The shortest contact between the crystal's layers is Te–Se.", "The layer was relaxed with about 14 Å of vacuum between its images, keeping its symmetry, and wasn't tested for distortions or unstable vibrations. Its cell is converged to about 0.3% by its stress, with any steps made between relaxations in fixed cells.", "The space group and the ground state are the bulk crystal's, as are the sizes of the errors in the later notes, though their warnings about the method hold for the layer too.", "The remaining notes are on the crystal's structure and ground state.", "With spin–orbit coupling a gap in r²SCAN+rVV10 is usually too narrow, so it needn't be nearer the real one than the gap without."], "caution": "Some of these results are doubtful; see the notes after them.", "structure": {"free_layer": {"layer_group_in_its_standard_setting": "p-3m1", "cell": {"a": 7.606, "b": 7.606, "gamma": 120.0}, "columns": ["element", "x", "y", "height_Å"], "atoms": [["Hf", 0.0, 0.0, 0.0], ["Hf", 0.0, 0.5, 0.0], ["Hf", 0.5, 0.0, 0.0], ["Hf", 0.5, 0.5, 0.0], ["Te", 0.3333, 0.6667, -1.853], ["Te", 0.6667, 0.3333, 1.853], ["Se", 0.3345, 0.1672, -1.523], ["Se", 0.8328, 0.1672, -1.523], ["Se", 0.8328, 0.6655, -1.523], ["Se", 0.1672, 0.3345, 1.523], ["Se", 0.1672, 0.8328, 1.523], ["Se", 0.6655, 0.8328, 1.523]], "relaxed_in": "r²SCAN+rVV10"}, "bulk_crystal": {"cell": {"a": 7.606, "c": 6.437}, "sites": [["Hf", "1a", 0, 0, 0], ["Hf", "3e", 0.5, 0, 0], ["Te", "2d", "1/3", "2/3", 0.2861], ["Se", "6i", 0.1668, 0.8332, 0.7625]], "relaxed_in": "r²SCAN+rVV10", "starting_structure": "a calculated one from the Alexandria database"}}, "values": {"exfoliation_energy_meV_per_Å2": 18.2, "exfoliation_energy_meV_per_atom": 76, "layer_band_gap_eV": 0.38, "layer_gap_is_direct": true, "layer_valence_top_at": "Γ", "layer_conduction_bottom_at": "Γ", "layer_band_gap_hse06_eV": 0.7, "layer_band_gap_with_spin_orbit_eV": 0.16, "layer_ionisation_energy_eV": 5.43, "layer_electron_affinity_eV": 5.05, "layer_magnetic_order": "none", "layer_thickness_between_outermost_nuclei_Å": 3.71, "layer_strain_when_freed_percent": 0.0, "layer_spacing_in_the_crystal_Å": 6.44, "shortest_contact_between_layers_Å": 3.77}, "ground_state": {"method": "r²SCAN+rVV10", "program": "dft", "energy_above_hull_meV_per_atom": 11, "magnetic_order": "none"}, "notes_on_the_results": {"notes": ["Where the edges lie is less sure than the gap, since other valleys may come close.", "In HSE06, by the DFT code, at the same positions and without spin–orbit coupling, the layer's gap is 0.70 eV, direct or nearly so. The crystal's gap in HSE06 is 0.53 eV.", "In the DFT code's r²SCAN+rVV10, the layer's gap is 0.16 eV with spin–orbit coupling and 0.38 eV without. The gaps alone don't show whether it has inverted the bands.", "The remaining notes are on the crystal's structure and ground state.", "In r²SCAN+rVV10, a gap as narrow as this crystal's is often half the real one, or less."]}, "run_times": {"this_property": ["r²SCAN+rVV10 single point, 7 runs (12 atoms): from 15 s to 26 s (both of those: 96 k-points) on 4 vCPUs (Intel Xeon), summing to 2.4 min.", "r²SCAN+rVV10 single point, 4 runs (12 atoms, 96 k-points): 7 to 16 s each on 16 vCPUs, summing to 51 s.", "r²SCAN+rVV10 relaxation in a fixed cell, 2 runs (12 atoms, 16 k-points, cell with vacuum): 7 s (5 steps) and 12 s (4 steps) on 16 vCPUs.", "r²SCAN+rVV10 single point with band energies, 2 runs (12 atoms, 16 k-points, bands at 33 k-points, cell with vacuum): 12 to 31 s each on 16 vCPUs.", "r²SCAN+rVV10 single point with band energies, 2 runs (12 atoms, 16 k-points, bands at 8 k-points, cell with vacuum): 21 to 27 s each on 4 vCPUs (Intel Xeon).", "HSE06 single point (12 atoms, 9 k-points, cell with vacuum): 17 s on 16 vCPUs (Intel Xeon).", "HSE06 single point with band energies, 2 runs (12 atoms, 60 k-points): 30 s (bands at 1 k-point) and 39 s (bands at 3 k-points) on 16 vCPUs (AMD EPYC).", "r²SCAN+rVV10+SOC single point with band energies, 2 runs (12 atoms, 36 k-points, cell with vacuum): 16 s (bands at 7 k-points) and 28 s (with a search for the band edges over many further k-points) on 16 vCPUs (AMD EPYC).", "Together these used 77 vCPU-minutes."]}}